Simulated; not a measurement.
{"formula": "BaMgBiF", "space_group": "P4/nmm", "property": "point defect", "of": {"defect": "Ba vacancy"}, "method": {"name": "HSE06 supercell at one k-point, with the atoms held where r²SCAN+rVV10 left them after a search in PBEsol, and corrected for its size", "program": "VASP 6.6.1, with our DFT code for the band gap and the permittivities, and pydefect 0.10.1 for the correction"}, "notes": ["Charges from +2 to −2 were calculated, in a supercell of 48 atoms whose images lie 10.4 Å apart. There, at one mean-value k-point, away from Γ, VASP relaxed 15 defect structures with PBEsol, and then, with r²SCAN+rVV10, the best at each charge that the defect held. A relaxation stops, often at its first step in the second functional, once it is predicted to gain under 4 meV more in the first or 8 meV in the second, and that gain is counted. One that runs out of steps may have up to 50 meV left. The size correction (after Kumagai and Oba) uses a static permittivity of 14.4 to 15.7 by axis.", "At a charge of 0 or above, the vacancy's holes can bond the anions around it in many ways. So further starting structures brought those anions together, or moved one towards the empty site. The most promising new structures, if any, were also relaxed in r²SCAN+rVV10, and count where it finds them clearly lower. A still lower one isn't ruled out.", "A shallow level's depth isn't the hybrid's own, since the model takes its mass and permittivity from the study in r²SCAN.", "The remaining notes are on the crystal's structure and ground state.", "Without spin–orbit coupling, the gap in r²SCAN+rVV10 of a compound of Pb, Bi or Po can be far wider than the real one, as it is in PbTe and Bi₂Te₃.", "With spin–orbit coupling a gap in r²SCAN+rVV10 is usually too narrow, so it needn't be nearer the real one than the gap without."], "caution": "Some of these results are doubtful; see the notes after them.", "values": {"host_band_gap_eV": 1.5, "stable_charges": [0, -1, -2], "further_charges_may_be_stable": true, "transition_levels": [{"charges": "0/-1", "above_valence_band_eV": 0.05, "below_conduction_band_eV": 1.45, "kind": "shallow acceptor"}, {"charges": "-1/-2", "above_valence_band_eV": 0.19, "below_conduction_band_eV": 1.31, "kind": "shallow acceptor"}]}, "structure": {"origin_choice": 2, "cell": {"a": 4.656, "c": 9.748}, "sites": [["Ba", "2c", 0.25, 0.25, 0.3655], ["Mg", "2a", 0.75, 0.25, 0], ["Bi", "2c", 0.25, 0.25, 0.8156], ["F", "2b", 0.75, 0.25, 0.5]], "relaxed_in": "r²SCAN+rVV10", "starting_structure": "a calculated one, made by putting other elements into a structure from the Materials Project or the Crystallography Open Database and relaxing it with the learned potential PET-OMat"}, "ground_state": {"method": "r²SCAN+rVV10", "program": "our DFT code", "energy_above_hull_meV_per_atom": 0, "magnetic_order": "none"}, "notes_on_the_results": {"notes": ["VASP then ran HSE06 on two of the defect's structures and on the perfect cell, with the atoms held. Those are the states that were stable in r²SCAN or might become so, and the hybrid hasn't tested any other charge. The valence-band top is the perfect cell's highest level, moved by r²SCAN's step from its k-point to the true top, and the gap of 1.5 eV is HSE06's by our DFT code. These values leave out spin–orbit coupling, which narrows the ground state's gap by 0.56 eV.", "As the Fermi level rises through the gap, the defect's charge goes from 0 to −1, then −2. (0/−1) is shallow: no deeper state of its hole was found, and a hydrogen-like model with a calculated band mass of 0.77 free-electron masses binds it by roughly 0.048 eV. (−1/−2) is shallow: no deeper state of its hole was found, and a hydrogen-like model with a calculated band mass of 0.77 free-electron masses binds it by roughly 0.19 eV. No positive state was found to be stable in the gap.", "Counting from the valence-band top, the study from r²SCAN+rVV10's energies, in the same gap, has (0/−1) shallow, about 0.048 eV from the valence-band top by a hydrogen-like model; (−1/−2) shallow, about 0.19 eV from the valence-band top by a hydrogen-like model.", "At a charge of −2, its 4 nearest F (at first 2.67 Å away) move about 0.35 Å outwards.", "In HSE06 some of the charge is in a band at a charge of −1, so that state is left out.", "These further numbers aren't settled. A state at a charge of −1 isn't counted, since some of the charge is in a band. If it is counted, then by HSE06's own states, at −1 and −2, (−1/−2) lies 0.34 eV above the valence-band top. The energy of so spread a hole depends on the cell. At its one k-point, the perfect crystal's highest filled level lies 0.09 eV below the valence-band top, and the hole gains up to 0.10 eV by exchange with itself.", "The study in r²SCAN has these doubts, which the hybrid hasn't tested. With the Fermi level at the valence-band top, Mg on Ba's site and a distant vacancy of Mg together cost 0.5 eV less, so there this vacancy may turn into such a pair."], "on_the_method": {"known_error": "This sort of defect wasn't checked systematically, but donors' levels deeper than 0.1 eV were 0.3 eV from measured ones on average, and anion vacancies' 0.5 eV."}}, "run_times": {"this_property": ["Our DFT code, r²SCAN single point, 2 runs (8 atoms): 9 s (75 k-points) and 16 s (192 k-points) on 4 vCPUs (AMD EPYC).", "Our DFT code, r²SCAN single point with band energies, 2 runs (8 atoms, 75 k-points): 7 s (bands at 3 k-points) and 25 s (bands at 58 k-points) on 4 vCPUs (AMD EPYC).", "Our DFT code, HSE06 single point (8 atoms, 64 k-points): 24 s on 16 vCPUs (AMD EPYC).", "Our DFT code, r²SCAN single point with band energies (8 atoms, 147 k-points, bands at 4 k-points): 11 s on 4 vCPUs (AMD EPYC).", "Our DFT code, r²SCAN DFPT Γ-point phonons, permittivity and Born charges with their ground state (8 atoms, 100 k-points, 500-point k-mesh for the density and further k-points of its own for the field's response): 59 s on 16 vCPUs (AMD EPYC).", "pydefect, finite-size charge corrections, 11 runs: 2 to 3 s each on 4 vCPUs, summing to 25 s.", "Its runs, timed or not, include those on the perfect crystal, and the semilocal search for the defect's structures."]}}